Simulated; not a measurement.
{"formula": "CuAuTe4", "space_group": "P2/c", "property": "Mössbauer parameters", "of": {"nucleus": "197Au"}, "method": {"name": "r²SCAN+rVV10", "program": "dft", "known_error": "Those of linear gold(I) were 11 to 38% too small, and those of square-planar gold(III) up to 1.9 mm/s off, most of all where the measured one is near zero."}, "notes": ["Spin–orbit coupling is left out, which can move the gradients at and beside Au and Te. In our tests it moved some heavy elements' by next to nothing, and Bi's in Bi₂Se₃ by over half.", "The remaining notes are on the crystal's structure and ground state.", "r²SCAN+rVV10 puts Cu's and Ag's filled d levels too high, so such a compound's gap is typically 0.6 to 1.1 eV too narrow, and can close."], "values": {"sites": {"Au": {"isomer_shift_mm_per_s": null, "quadrupole_splitting_mm_per_s": 2.27, "Vzz_1e21_V_per_m2": 21.1, "asymmetry": 0.28, "Vzz_axis": "at 89° to its shortest bond (to Te)"}}}, "structure": {"cell": {"a": 8.751, "b": 4.465, "c": 10.121, "beta": 125.91}, "sites": [["Cu", "2e", 0, 0.053, 0.25], ["Au", "2b", 0.5, 0.5, 0], ["Te", "4g", 0.1883, 0.4422, 0.4903], ["Te", "4g", 0.2937, 0.0808, 0.762]], "relaxed_in": "r²SCAN+rVV10", "starting_structure": "a calculated one, made by putting other elements into a structure from the Materials Project or the Crystallography Open Database and relaxing it with the learned potential PET-OMat"}, "ground_state": {"method": "r²SCAN+rVV10", "program": "dft", "energy_above_hull_meV_per_atom": 0, "magnetic_order": "none"}, "notes_on_the_results": {"notes": ["The parameters are for atoms at rest. Velocities are for the γ ray of 77.3 keV. The splitting has the sign of eQVzz, for the ground level's tabulated quadrupole moment Q of +547 mb (Stone, IAEA, INDC(NDS)-0833, 2021).", "At Au the isomer shift comes out as +1.96 mm/s.", "By Löwdin's projections in the DFT code, Au's d orbitals hold 9.59 electrons, and dxy + dx²−y² − (dxz + dyz)/2 − dz² is −0.23, with z along the axis of Vzz. These counts move charge from anions to cations, so they compare only between sites with like neighbours, and to about 0.03 electron. A positive imbalance makes Vzz more positive, but uneven p orbitals, which aren't counted, often outweigh it.", "The isomer shift is against a source in Pt, from the density at the nucleus by a straight line that is fitted to the measured shifts of 12 sites. It misses those by nearly a fifth of their range, so the shift isn't given as a value."]}, "run_times": {"this_property": ["r²SCAN+rVV10 single point with electric field gradients (12 atoms, 616 k-points): 31 s on 16 vCPUs (Intel Xeon).", "r²SCAN+rVV10 single point with electric field gradients on a coarser k-mesh as a check (12 atoms, 288 k-points): 2.0 min on 4 vCPUs (Intel Xeon).", "r²SCAN+rVV10 single point (12 atoms, 288 k-points): 31 s on 16 vCPUs (AMD EPYC).", "Together these used 24 vCPU-minutes."]}}